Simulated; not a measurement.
{"formula": "Mn3Pd12Sb", "space_group": "P4/mmm", "property": "orbital make-up of the electronic states", "method": {"name": "r²SCAN, with Löwdin's projections of the states", "program": "our DFT code", "known_error": "In our tests on 61 crystals, our DFT code and VASP agreed within 0.05 eV on a centre and 1 point on a share nine times in ten, but another choice of orbitals often changes a share by 10 to 60% of itself, and typically moves a centre by 0.1 eV, or by 0.3 for an early metal's d and 0.7 for a metal's p."}, "notes": ["Our DFT code projects the states on free atoms' orbitals, made orthogonal by Löwdin's method, and our own script averages over energy, so counts and shares are approximate.", "A shell's centre is the mean energy of the middle 80% of its filled states, over all its element's atoms, and its marks are the means around their 10% and 90% points. Its count includes its share of the bonds, so a formally empty shell has one too.", "Energies are from the Fermi level, and states are counted down to −12 eV, or −17 for Sb 5s and Sb 5p. A shell may have gaps between its marks, so its centre is a mean and needn't be a level. Weight in a distant band can pull a mark far out, and the centre too.", "Densities of states are of both spins, and are converged to about 5%, except beside narrow peaks and in dips. Those at the Fermi level are averaged over about 0.1 eV, so beside a steep edge they take in its tail.", "The rest of the states lies in shells that aren't named, such as most elements' outer s, or in no orbital, as between the atoms. Most metals' empty p shells aren't projected on, so their neighbours' counts and shares take in part of that weight.", "These states are calculated without spin–orbit coupling, which would split Sb 5p.", "The remaining notes are on the crystal's structure and ground state.", "r²SCAN can give a metal moments that are too large, or that the real one lacks, and can choose the wrong order."], "caution": "The crystal's structure or ground state is in some doubt; see the notes after the results.", "values": {"filled_shells": {"Mn 3d": {"electrons_per_atom": 5.4, "centre_eV": -2.89, "lower_mark_eV": -4.6, "upper_mark_eV": -1.1}, "Pd 4d": {"electrons_per_atom": 9.4, "centre_eV": -2.71, "lower_mark_eV": -4.7, "upper_mark_eV": -0.8}, "Sb 5s": {"electrons_per_atom": 1.6, "centre_eV": -9.79, "lower_mark_eV": -11.6, "upper_mark_eV": -1.4}, "Sb 5p": {"electrons_per_atom": 3.0, "centre_eV": -4.91, "lower_mark_eV": -6.5, "upper_mark_eV": -1.4}}, "states_at_the_fermi_level_per_eV_per_atom": 0.6, "mean_states_per_eV_per_atom_in_ranges_from_the_fermi_level": {"−1.5 to 0 eV": 1.35, "−0.3 to 0 eV": 0.84, "0 to 0.3 eV": 0.46, "0 to 1.5 eV": 0.33}, "shares_at_the_fermi_level_percent": {"Pd 4d": 76, "Mn 3d": 5, "Sb 5p": 2, "Sb 5s": 1, "the rest": 16}, "states_at_the_fermi_level_per_eV_per_atom_of_its_element": {"Mn 3d": 0.17, "Pd 4d": 0.61, "Sb 5s": 0.05, "Sb 5p": 0.24}}, "structure": {"cell": {"a": 3.945, "c": 15.621}, "sites": [["Mn", "1a", 0, 0, 0], ["Mn", "2g", 0, 0, 0.2449], ["Pd", "1c", 0.5, 0.5, 0], ["Pd", "1d", 0.5, 0.5, 0.5], ["Pd", "2h", 0.5, 0.5, 0.2466], ["Pd", "4i", 0, 0.5, 0.1227], ["Pd", "4i", 0, 0.5, 0.3703], ["Sb", "1b", 0, 0, 0.5]], "relaxed_in": "r²SCAN", "starting_structure": "a calculated one from the Alexandria database"}, "ground_state": {"method": "r²SCAN", "program": "our DFT code", "energy_above_hull_meV_per_atom": 9, "magnetic_order": "ferromagnetic", "kind_of_order_is_decided_in_this_method": false}, "notes_on_the_results": {"notes": ["Within 1.5 eV of the Fermi level the density of states, per eV and atom and averaged over about 0.1 eV, is highest (2.03) at −1.40 eV. Within 1.5 eV of the Fermi level it is lowest (0.22) at the upper end of that range.", "The remaining notes are on the crystal's structure and ground state.", "The magnetic order is undecided, since the lowest states are too close to rank with confidence."]}, "run_times": {"this_property": ["Our DFT code, r²SCAN single point with density of states (16 atoms, 243 k-points, 1,445-point k-mesh for the density of states, spin-polarised): 2.0 min on 16 vCPUs (Intel Xeon)."]}}